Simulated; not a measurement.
{"series": "Light impurities in TiAl, between the sites", "what_changes": "the guest", "about": "These values are gathered from the members' own records, and the series may have further members that aren't given here. A pair of members is compared in the methods that have both. The methods disagree on it if two put it in opposite orders, each by more than any stated margin, and it's otherwise too close to tell if one is within that margin. Signs are counted likewise. A percentage is null where the mean size is within the margin. Agreement between methods doesn't show that they're right.", "quantities": [{"quantity": "the static solution energy from the guest's element, in eV", "methods_and_checks": ["Calculated in VASP, in an ideal crystal, at r²SCAN's structures, which began from learned potentials' searches. The other methods are single points. We found no sound measurement for this sort of guest and host, so these values are unchecked."], "members": [{"member": "H", "note": "The guest's element is taken as H₂ gas. Its own record lists a doubt.", "r²SCAN": -0.11, "r²SCAN+rVV10": -0.16, "PBEsol": -0.26, "RPBE": 0.09}, {"member": "He", "note": "The guest's element is taken as He gas. Its own record lists a doubt.", "r²SCAN": 3.55, "r²SCAN+rVV10": 3.53, "PBEsol": 3.29, "RPBE": 3.54}, {"member": "B", "note": "The guest's element is taken as α-rhombohedral B. Its own record lists a doubt.", "r²SCAN": 0.08, "r²SCAN+rVV10": 0.09, "PBEsol": 0.05, "RPBE": 0.06}, {"member": "C", "note": "The guest's element is taken as diamond, which is not its standard state. Its own record lists a doubt.", "r²SCAN": -0.77, "r²SCAN+rVV10": -0.77, "PBEsol": -0.76, "RPBE": -0.67}, {"member": "N", "note": "The guest's element is taken as N₂ gas. Its own record lists a doubt.", "r²SCAN": -2.3, "r²SCAN+rVV10": -2.43, "PBEsol": -2.51, "RPBE": -1.68}, {"member": "O", "note": "The guest's element is taken as O₂ gas. Its own record lists a doubt.", "r²SCAN": -3.66, "r²SCAN+rVV10": -3.78, "PBEsol": -3.73, "RPBE": -3.03}, {"member": "F", "note": "The guest's element is taken as F₂ gas. Its own record lists a doubt.", "r²SCAN": -2.07, "r²SCAN+rVV10": -2.15, "PBEsol": -1.9, "RPBE": -1.44}, {"member": "P", "note": "The guest's element is taken as P₂ gas, which is not its standard state. Its own record lists a doubt.", "PBEsol": -0.45, "RPBE": 0.17}, {"member": "S", "note": "The guest's element is taken as S₂ gas, which is not its standard state. Its own record lists a doubt.", "r²SCAN+rVV10": -0.35, "PBEsol": -0.7, "RPBE": 0.07}, {"member": "Cl", "note": "The guest's element is taken as Cl₂ gas. Its own record lists a doubt.", "r²SCAN": 2.07, "r²SCAN+rVV10": 1.91, "PBEsol": 1.58, "RPBE": 2.3}, {"member": "Ar", "note": "The guest's element is taken as Ar gas. Its own record lists a doubt.", "r²SCAN": 8.52, "r²SCAN+rVV10": 8.36, "PBEsol": 7.72, "RPBE": 8.59}, {"member": "Br", "note": "The guest's element is taken as Br₂ gas, which is not its standard state. Its own record lists a doubt.", "r²SCAN": 3.93, "r²SCAN+rVV10": 3.76, "PBEsol": 3.22, "RPBE": 3.96}, {"member": "I", "note": "The guest's element is taken as I₂ gas, which is not its standard state. In its lowest form the guest has taken a host atom's site, and pushed that atom out. In the lowest interstitial at least one of the host's atoms has left its own site, which may take a high barrier. The values assume that such an atom stays near, though it may go off altogether and leave the guest with a vacancy. Its own record lists a doubt.", "r²SCAN": 6.34, "r²SCAN+rVV10": 6.11, "PBEsol": 5.52, "RPBE": 6.2}]}, {"quantity": "the static migration barrier in the easiest direction, in eV", "methods_and_checks": [{"for": ["H"], "about": "Calculated in VASP, in an ideal crystal, at r²SCAN's structures, which began from learned potentials' searches. The other methods are single points. A check against measurements of hydrogen in compounds had too few cases for a verdict."}, {"for": ["He", "F", "P", "S", "Cl", "Ar", "Br", "I"], "about": "Calculated in VASP, in an ideal crystal, at r²SCAN's structures, which began from learned potentials' searches. The other methods are single points. We found no sound measurement for this sort of guest and host, so these values are unchecked."}, {"for": ["B", "C", "N", "O"], "about": "Calculated in VASP, in an ideal crystal, at r²SCAN's structures, which began from learned potentials' searches. The other methods are single points. A check against measurements of B, C, N or O in compounds had too few cases for a verdict."}], "members": [{"member": "H", "note": "Its own record lists a doubt.", "r²SCAN": 0.52, "r²SCAN+rVV10": 0.54, "PBEsol": 0.54, "RPBE": 0.46}, {"member": "He", "note": "With vacancies in equilibrium, r²SCAN has at most about 10^-3 of the guests as interstitials at 400 °C. Its own record lists a doubt.", "r²SCAN": 0.29, "r²SCAN+rVV10": 0.29, "PBEsol": 0.28, "RPBE": 0.27}, {"member": "B", "note": "Its own record lists a doubt.", "r²SCAN": 2.24, "r²SCAN+rVV10": 2.25, "PBEsol": 2.16, "RPBE": 2.07}, {"member": "C", "note": "Its own record lists a doubt.", "r²SCAN": 2.53, "r²SCAN+rVV10": 2.53, "PBEsol": 2.49, "RPBE": 2.34}, {"member": "N", "note": "Its own record lists a doubt.", "r²SCAN": 2.16, "r²SCAN+rVV10": 2.18, "PBEsol": 2.22, "RPBE": 1.98}, {"member": "O", "note": "Its own record lists a doubt.", "r²SCAN": 1.33, "r²SCAN+rVV10": 1.33, "PBEsol": 1.22, "RPBE": 1.18}, {"member": "F", "note": "Its own record lists a doubt.", "r²SCAN": 0.7, "r²SCAN+rVV10": 0.72, "PBEsol": 0.65, "RPBE": 0.54}, {"member": "P", "note": "With vacancies in equilibrium, r²SCAN has at most about 10^-12 of the guests as interstitials at 400 °C. Its own record lists a doubt.", "r²SCAN": 1.73, "r²SCAN+rVV10": 1.73, "PBEsol": 1.69, "RPBE": 1.59}, {"member": "S", "note": "With vacancies in equilibrium, r²SCAN has at most about 10^-3 of the guests as interstitials at 400 °C. Its own record lists a doubt.", "r²SCAN": 2.0, "r²SCAN+rVV10": 2.0, "PBEsol": 1.96, "RPBE": 1.81}, {"member": "Cl", "note": "With vacancies in equilibrium, r²SCAN has at most about 10^-5 of the guests as interstitials at 400 °C. Its own record lists a doubt.", "r²SCAN": 1.71, "r²SCAN+rVV10": 1.72, "PBEsol": 1.72, "RPBE": 1.56}, {"member": "Ar", "note": "With vacancies in equilibrium, r²SCAN has at most about 10^-17 of the guests as interstitials at 400 °C. Its own record lists a doubt.", "r²SCAN": 1.18, "r²SCAN+rVV10": 1.2, "PBEsol": 1.35, "RPBE": 1.01}, {"member": "Br", "note": "With vacancies in equilibrium, r²SCAN has at most about 10^-14 of the guests as interstitials at 400 °C. Its own record lists a doubt.", "r²SCAN": 1.72, "r²SCAN+rVV10": 1.72, "PBEsol": 1.76, "RPBE": 1.61}, {"member": "I", "note": "In its lowest form the guest has taken a host atom's site, and pushed that atom out. In the lowest interstitial at least one of the host's atoms has left its own site, which may take a high barrier. The values assume that such an atom stays near, though it may go off altogether and leave the guest with a vacancy. With vacancies in equilibrium, r²SCAN has at most about 10^-28 of the guests as interstitials at 400 °C. Its own record lists a doubt.", "r²SCAN": 1.3, "r²SCAN+rVV10": 1.33, "PBEsol": 1.18, "RPBE": 1.15}], "agreement": {"all methods": {"on_each_member's_sign": {"agree": 13, "disagree": 0}, "on_each_pair's_order": {"agree": 71, "disagree": 3, "too_close_to_tell": 4}}, "r²SCAN+rVV10 against r²SCAN": {"on_each_member's_sign": {"agree": 13, "disagree": 0}, "on_each_pair's_order": {"agree": 74, "disagree": 0, "too_close_to_tell": 4}, "mean_difference": 0.01, "mean_absolute_difference_as_percent_of_the_mean_size": 0.7, "mean_absolute_difference_in_changes_between_members_as_percent_of_their_mean_size": 1.5}, "PBEsol against r²SCAN": {"on_each_member's_sign": {"agree": 13, "disagree": 0}, "on_each_pair's_order": {"agree": 71, "disagree": 3, "too_close_to_tell": 4}, "mean_difference": -0.0146, "mean_absolute_difference_as_percent_of_the_mean_size": 4.1, "mean_absolute_difference_in_changes_between_members_as_percent_of_their_mean_size": 10.8}, "RPBE against r²SCAN": {"on_each_member's_sign": {"agree": 13, "disagree": 0}, "on_each_pair's_order": {"agree": 74, "disagree": 0, "too_close_to_tell": 4}, "mean_difference": -0.142, "mean_absolute_difference_as_percent_of_the_mean_size": 9.5, "mean_absolute_difference_in_changes_between_members_as_percent_of_their_mean_size": 6.6}}}, {"quantity": "log₁₀ of a lone interstitial's diffusivity in m²/s, in the fastest direction at 400 °C, by transition-state theory with the guest's own vibrations", "methods_and_checks": [{"for": ["H"], "about": "Calculated in VASP, in an ideal crystal, at r²SCAN's structures, which began from learned potentials' searches. The other methods are single points. A check against measurements of hydrogen in compounds had too few cases for a verdict."}, {"for": ["He", "F", "P", "S", "Cl", "Ar", "Br", "I"], "about": "Calculated in VASP, in an ideal crystal, at r²SCAN's structures, which began from learned potentials' searches. The other methods are single points. We found no sound measurement for this sort of guest and host, so these values are unchecked."}, {"for": ["B", "C", "N", "O"], "about": "Calculated in VASP, in an ideal crystal, at r²SCAN's structures, which began from learned potentials' searches. The other methods are single points. A check against measurements of B, C, N or O in compounds had too few cases for a verdict."}], "members": [{"member": "H", "note": "Its own record lists a doubt.", "r²SCAN": -10.4, "r²SCAN+rVV10": -10.5, "PBEsol": -10.6, "RPBE": -9.9}, {"member": "He", "note": "With vacancies in equilibrium, r²SCAN has at most about 10^-3 of the guests as interstitials at 400 °C. Its own record lists a doubt.", "r²SCAN": -8.2, "r²SCAN+rVV10": -8.2, "PBEsol": -8.2, "RPBE": -8.1}, {"member": "B", "note": "Its own record lists a doubt.", "r²SCAN": -21.9, "r²SCAN+rVV10": -21.9, "PBEsol": -21.2, "RPBE": -20.6}, {"member": "C", "note": "Its own record lists a doubt.", "r²SCAN": -24.9, "r²SCAN+rVV10": -24.9, "PBEsol": -24.5, "RPBE": -23.4}, {"member": "N", "note": "Its own record lists a doubt.", "r²SCAN": -22.4, "r²SCAN+rVV10": -22.6, "PBEsol": -22.8, "RPBE": -21.0}, {"member": "O", "note": "Its own record lists a doubt.", "r²SCAN": -15.9, "r²SCAN+rVV10": -15.9, "PBEsol": -15.3, "RPBE": -14.8}, {"member": "F", "note": "Its own record lists a doubt.", "r²SCAN": -11.1, "r²SCAN+rVV10": -11.3, "PBEsol": -10.8, "RPBE": -10.0}, {"member": "P", "note": "With vacancies in equilibrium, r²SCAN has at most about 10^-12 of the guests as interstitials at 400 °C. Its own record lists a doubt.", "r²SCAN": -18.2, "r²SCAN+rVV10": -18.1, "PBEsol": -17.8, "RPBE": -17.2}, {"member": "S", "note": "With vacancies in equilibrium, r²SCAN has at most about 10^-3 of the guests as interstitials at 400 °C. Its own record lists a doubt.", "r²SCAN": -20.2, "r²SCAN+rVV10": -20.2, "PBEsol": -19.9, "RPBE": -18.8}, {"member": "Cl", "note": "With vacancies in equilibrium, r²SCAN has at most about 10^-5 of the guests as interstitials at 400 °C. Its own record lists a doubt.", "r²SCAN": -18.4, "r²SCAN+rVV10": -18.4, "PBEsol": -18.5, "RPBE": -17.2}, {"member": "Ar", "note": "With vacancies in equilibrium, r²SCAN has at most about 10^-17 of the guests as interstitials at 400 °C. Its own record lists a doubt.", "r²SCAN": -15.2, "r²SCAN+rVV10": -15.3, "PBEsol": -16.0, "RPBE": -13.8}, {"member": "Br", "note": "With vacancies in equilibrium, r²SCAN has at most about 10^-14 of the guests as interstitials at 400 °C. Its own record lists a doubt.", "r²SCAN": -18.7, "r²SCAN+rVV10": -18.7, "PBEsol": -19.0, "RPBE": -17.9}, {"member": "I", "note": "In its lowest form the guest has taken a host atom's site, and pushed that atom out. In the lowest interstitial at least one of the host's atoms has left its own site, which may take a high barrier. The values assume that such an atom stays near, though it may go off altogether and leave the guest with a vacancy. With vacancies in equilibrium, r²SCAN has at most about 10^-28 of the guests as interstitials at 400 °C. Its own record lists a doubt.", "r²SCAN": -16.8, "r²SCAN+rVV10": -17.0, "PBEsol": -15.2, "RPBE": -15.1}], "agreement": {"margin": 0.3, "all methods": {"on_each_member's_sign": {"agree": 13, "disagree": 0}, "on_each_pair's_order": {"agree": 72, "disagree": 2, "too_close_to_tell": 4}}, "r²SCAN+rVV10 against r²SCAN": {"on_each_member's_sign": {"agree": 13, "disagree": 0}, "on_each_pair's_order": {"agree": 76, "disagree": 0, "too_close_to_tell": 2}, "mean_difference": -0.0538, "mean_absolute_difference_as_percent_of_the_mean_size": 0.4, "mean_absolute_difference_in_changes_between_members_as_percent_of_their_mean_size": 1.8}, "PBEsol against r²SCAN": {"on_each_member's_sign": {"agree": 13, "disagree": 0}, "on_each_pair's_order": {"agree": 72, "disagree": 2, "too_close_to_tell": 4}, "mean_difference": 0.192, "mean_absolute_difference_as_percent_of_the_mean_size": 2.7, "mean_absolute_difference_in_changes_between_members_as_percent_of_their_mean_size": 11.8}, "RPBE against r²SCAN": {"on_each_member's_sign": {"agree": 13, "disagree": 0}, "on_each_pair's_order": {"agree": 74, "disagree": 0, "too_close_to_tell": 4}, "mean_difference": 1.12, "mean_absolute_difference_as_percent_of_the_mean_size": 6.5, "mean_absolute_difference_in_changes_between_members_as_percent_of_their_mean_size": 8.4}}}]}